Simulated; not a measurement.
{"title": "The residual resistivity of amorphous Cu80Si20", "composition, at.%": {"Cu": 80.0, "Si": 20.0}, "series": ["The residual resistivity of amorphous Cu–Si"], "method": "The Kubo–Greenwood formula, summed by our own script on the levels and velocities of plane-wave PAW DFT in VASP 6.6.1, in r²SCAN, PBEsol and LDA, all on structures that PBEsol relaxed at 400 eV on 2×2×2 k-points. Each method has one self-consistent run on each cell, on 8 other inequivalent k-points, at 400 eV, with a Gaussian smearing of 0.1 eV and the PBE PAW datasets Si and Cu. The runs have no spin, and no moments were tried. A periodic cell conducts perfectly by itself, so each one's conductivity, as a mean over directions, was summed with an added scattering rate η of 0.1 to 0.5 eV (a Lorentzian's half width), and fitted to 1/(ρ + aη) + cη. The result is the cells' mean ρ, and the extrapolation is our own. The atoms are at rest, so it leaves out phonons, as well as grain boundaries, surfaces, spin–orbit coupling and localisation beyond the cell.", "structures found by": "Three glasses of 140 atoms in a cube were quenched on the learned potential PET-MAD-XS, which has no spin, with every mass set to 40 u. Each random packing was held at 2400 K for 4 ps, cooled to 720 K at a fixed volume, in 20 ps, and then further at zero pressure. The learned potential PET-MAD relaxed its atoms, and PBEsol then relaxed those and its volume. That is a far faster quench than any real one, and a deposited film may be less dense, differently ordered, partly crystalline or of several phases.", "our tests": "We haven't tested the size of the glass's cell, or the speed of its quench.", "lab check": "This method missed its lab check on glasses. r²SCAN (or PBEsol, for one with moments) was off by a factor of 1.5 on average, where our limit for passing is 1.35, against the measured resistivities of 14 amorphous alloys of transition metals with Si, Al or N. It was too low for 12 of them, and sevenfold too low for the richest in Si. It also put two of Ti with Si in the wrong order, among three pairs that differ only in composition. All were of two elements, only one had N, and none had Cu, Ru, Rh, Ir, B, C, O or two transition metals.", "doubts": ["Some of these results are doubtful; see the notes after them."], "results": {"r²SCAN": {"the residual resistivity, in µΩ·cm": 93.5, "the same from each cell alone, µΩ·cm": [123, 90.8, 66.2], "the same from η of 0.2 to 0.6 eV, µΩ·cm": 98.4, "states at the Fermi level, per eV and atom": 0.24}, "PBEsol": {"the residual resistivity, in µΩ·cm": 89.2, "the same from each cell alone, µΩ·cm": [117, 86.8, 64.1], "the same from η of 0.2 to 0.6 eV, µΩ·cm": 93.9, "states at the Fermi level, per eV and atom": 0.25}, "LDA": {"the residual resistivity, in µΩ·cm": 87.8, "the same from each cell alone, µΩ·cm": [115, 85.3, 63.4], "the same from η of 0.2 to 0.6 eV, µΩ·cm": 92.3, "states at the Fermi level, per eV and atom": 0.25}}, "the methods' range, as % of their mean": 6, "each element's rough share of the states at the Fermi level within the atoms' spheres, in r²SCAN, %": {"Cu": 87, "Si": 13}, "the relaxed cells, in PBEsol": {"density, g/cm³": 7.91, "shortest and typical distance from an atom of the first element to the nearest of the second, Å": {"Si–Si": [2.36, 3.11], "Si–Cu": [2.26, 2.33], "Cu–Cu": [2.32, 2.44]}}, "the first cell": {"vectors, Å": [[11.835, 0.0, 0.0], [0.0, 11.835, 0.0], [0.0, 0.0, 11.835]], "atoms, Å": [["Si", 5.15, 7.06, 4.99], ["Si", 0.77, 1.65, 1.97], ["Si", 4.57, 2.59, 2.54], ["Si", 6.74, 7.91, 1.2], ["Si", 0.48, 10.87, 5.94], ["Si", 2.22, 6.39, 5.66], ["Si", 3.08, 10.42, 2.92], ["Si", 8.68, 4.79, 10.07], ["Si", 3.03, 0.72, 8.64], ["Si", 8.36, 2.33, 1.53], ["Si", 8.4, 10.11, 11.8], ["Si", 2.55, 9.8, 10.02], ["Si", 10.6, 1.27, 9.97], ["Si", 2.6, 5.65, 7.91], ["Si", 7.36, 3.58, 5.06], ["Si", 9.05, 0.9, 7.04], ["Si", 4.76, 0.68, 0.22], ["Si", 10.89, 5.46, 3.83], ["Si", 6.58, 10.43, 9.52], ["Si", 6.52, 3.54, 9.8], ["Si", 0.45, 7.24, 0.26], ["Si", 10.65, 1.7, 3.29], ["Si", 10.48, 8.12, 8.9], ["Si", 3.31, 6.62, 1.86], ["Si", 9.2, 9.73, 3.45], ["Si", 2.54, 3.79, 10.14], ["Si", 8.47, 8.82, 5.72], ["Si", 5.14, 11.19, 5.97], ["Cu", 2.9, 10.86, 5.3], ["Cu", 1.37, 8.56, 6.18], ["Cu", 2.81, 2.97, 7.98], ["Cu", 7.42, 4.72, 7.88], ["Cu", 11.02, 2.5, 7.72], ["Cu", 10.61, 2.39, 0.5], ["Cu", 10.86, 9.15, 5.27], ["Cu", 6.69, 3.93, 2.57], ["Cu", 4.73, 4.48, 10.89], ["Cu", 0.76, 9.81, 11.75], ["Cu", 8.65, 11.79, 9.24], ["Cu", 0.01, 4.9, 0.16], ["Cu", 2.52, 0.76, 11.1], ["Cu", 4.96, 7.0, 7.58], ["Cu", 10.66, 10.57, 10.2], ["Cu", 9.19, 11.15, 5.37], ["Cu", 11.05, 11.19, 3.67], ["Cu", 1.33, 5.93, 10.05], ["Cu", 11.5, 3.8, 2.33], ["Cu", 4.48, 8.73, 1.69], ["Cu", 2.57, 5.25, 0.15], ["Cu", 1.08, 3.02, 6.09], ["Cu", 5.65, 5.02, 6.09], ["Cu", 3.75, 6.44, 9.81], ["Cu", 7.39, 6.81, 6.54], ["Cu", 7.13, 5.77, 4.28], ["Cu", 5.14, 2.97, 4.77], ["Cu", 6.68, 1.48, 3.24], ["Cu", 10.47, 6.39, 1.6], ["Cu", 9.27, 0.42, 11.75], ["Cu", 1.03, 11.07, 1.94], ["Cu", 10.0, 7.28, 6.71], ["Cu", 2.45, 10.47, 7.64], ["Cu", 7.12, 8.22, 3.71], ["Cu", 4.43, 11.28, 10.07], ["Cu", 8.79, 1.72, 4.69], ["Cu", 8.98, 8.34, 1.64], ["Cu", 3.55, 2.72, 0.33], ["Cu", 2.77, 2.61, 4.23], ["Cu", 1.85, 8.58, 1.85], ["Cu", 4.42, 0.63, 4.07], ["Cu", 4.81, 9.86, 7.94], ["Cu", 0.21, 9.59, 8.01], ["Cu", 8.66, 9.28, 9.64], ["Cu", 6.19, 8.99, 6.0], ["Cu", 11.68, 5.36, 6.12], ["Cu", 4.63, 4.65, 1.47], ["Cu", 5.44, 0.5, 8.08], ["Cu", 1.01, 11.46, 9.54], ["Cu", 8.6, 6.69, 11.57], ["Cu", 2.2, 3.73, 2.12], ["Cu", 6.87, 8.2, 10.76], ["Cu", 2.68, 8.09, 8.34], ["Cu", 6.6, 0.88, 10.4], ["Cu", 5.45, 2.82, 7.23], ["Cu", 10.35, 8.46, 11.43], ["Cu", 4.63, 8.69, 10.09], ["Cu", 7.35, 10.87, 7.17], ["Cu", 8.93, 3.18, 6.73], ["Cu", 0.96, 2.07, 9.44], ["Cu", 4.49, 2.19, 9.8], ["Cu", 1.37, 0.58, 4.15], ["Cu", 3.31, 4.26, 6.05], ["Cu", 10.8, 3.64, 10.1], ["Cu", 6.93, 11.04, 4.31], ["Cu", 11.28, 8.64, 2.5], ["Cu", 3.21, 10.48, 0.43], ["Cu", 6.72, 1.19, 5.89], ["Cu", 9.06, 3.98, 3.2], ["Cu", 11.11, 1.07, 5.62], ["Cu", 9.14, 5.27, 5.57], ["Cu", 5.14, 11.22, 2.15], ["Cu", 0.66, 4.33, 8.32], ["Cu", 4.69, 4.66, 8.42], ["Cu", 5.53, 6.57, 2.66], ["Cu", 9.63, 9.85, 7.49], ["Cu", 7.06, 0.42, 0.95], ["Cu", 3.64, 1.35, 6.28], ["Cu", 8.53, 6.83, 8.9], ["Cu", 0.43, 6.88, 7.89], ["Cu", 3.75, 8.62, 6.12], ["Cu", 11.0, 0.0, 7.95], ["Cu", 9.31, 4.4, 0.6], ["Cu", 10.08, 5.02, 8.01], ["Cu", 7.25, 10.08, 2.08], ["Cu", 0.43, 7.25, 4.35], ["Cu", 1.33, 0.88, 7.09], ["Cu", 2.7, 7.89, 11.5], ["Cu", 6.87, 5.03, 0.16], ["Cu", 4.94, 9.56, 4.02], ["Cu", 6.12, 2.68, 0.37], ["Cu", 3.79, 5.17, 3.84], ["Cu", 0.69, 8.25, 9.96], ["Cu", 1.11, 2.79, 11.78], ["Cu", 4.99, 6.83, 0.06], ["Cu", 10.71, 6.19, 10.23], ["Cu", 5.85, 10.21, 0.0], ["Cu", 0.11, 0.38, 11.77], ["Cu", 8.85, 0.2, 2.68], ["Cu", 8.47, 2.51, 10.81], ["Cu", 1.31, 4.65, 4.26], ["Cu", 8.06, 6.07, 2.12], ["Cu", 3.02, 7.83, 3.91], ["Cu", 10.76, 3.39, 4.97], ["Cu", 6.8, 8.42, 8.3], ["Cu", 7.49, 2.0, 8.36], ["Cu", 9.5, 7.32, 4.02], ["Cu", 1.15, 9.63, 4.0], ["Cu", 2.98, 0.87, 1.98], ["Cu", 1.05, 6.04, 2.23], ["Cu", 10.47, 10.53, 1.2], ["Cu", 6.29, 6.12, 9.68]]}, "notes_on_the_results": {"doubts": ["In r²SCAN, PBEsol and LDA the cells differ so much that the value is over 15% unsure."]}, "run_times": ["melting and quenching, on the learned potential PET-MAD-XS, 3 runs (140 atoms): 1,251 to 1,255 s each on 4 vCPUs (AMD EPYC).", "relaxations with the learned potential PET-MAD, and not DFT, 3 runs (140 atoms): 18 to 26 s each on 4 vCPUs (AMD EPYC, Intel Xeon).", "PBEsol relaxation, in VASP, 3 runs (140 atoms): 1,041 to 2,498 s each on 32 vCPUs (Intel Xeon).", "r²SCAN single point with optical matrix elements, in VASP, 3 runs (140 atoms): 883 to 1,854 s each on 32 vCPUs (AMD EPYC, Intel Xeon).", "PBEsol single point with optical matrix elements, in VASP, 3 runs (140 atoms): 596 to 1,100 s each on 32 vCPUs (AMD EPYC, Intel Xeon).", "LDA single point with optical matrix elements, in VASP, 3 runs (140 atoms): 807 to 1,361 s each on 32 vCPUs (AMD EPYC, Intel Xeon)."]}